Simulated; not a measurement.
{"formula": "AgMnTeO6", "space_group": "P-31c", "property": "band gap", "method": {"name": "HSE06, without phonons or spin–orbit coupling", "program": "The DFT code, with its own PAW data", "known_error": "In our tests on 44 magnetic insulators of 3d metals, HSE06 missed the measured gap, mostly an edge of absorption, by 0.7 eV on average, and was usually too wide."}, "notes": ["HSE06 can hold up moments and open a false gap in a compound that is really a metal, as many with one d electron or a mixed valence are.", "HSE06 with spin–orbit coupling isn't set up here for magnets.", "Spin–orbit coupling, which is left out, may change this gap.", "The remaining notes are on the crystal's structure and ground state.", "Without a U, r²SCAN can turn an insulating oxide or halide with moments into a metal.", "r²SCAN can give a metal moments that are too large, or that the real one lacks, and can choose the wrong order."], "structure": {"cell": {"a": 5.056, "c": 9.537}, "sites": [["Ag", "2b", 0, 0, 0], ["Mn", "2c", "1/3", "2/3", 0.25], ["Te", "2d", "2/3", "1/3", 0.25], ["O", "12i", 0.0061, 0.3739, 0.14]], "relaxed_in": "r²SCAN", "starting_structure": "a calculated one from the Alexandria database"}, "values": {"band_gap_eV": 0.45, "gap_type": null, "least_direct_gap_eV": null, "band_gap_with_spin_orbit_eV": null}, "ground_state": {"method": "r²SCAN", "program": "dft", "energy_above_hull_meV_per_atom": 6, "band_gap_eV": 0.0, "band_gap_with_spin_orbit_eV": 0.0, "magnetic_order": "ferrimagnetic"}, "notes_on_the_results": {"notes": ["By itself the majority spin has a gap of 0.45 eV, and the minority spin one of 3.29.", "The band edges were sought over the whole zone, but the least direct gap wasn't.", "HSE06's state is the lowest that the DFT code found in a search among other orbitals, spin states and valences, in the ground state's cell and magnetic order.", "It lies 16 meV per atom below the state that HSE06 reaches without a search, which has no gap.", "Its electrons have less symmetry than the structure, which wasn't relaxed in that state.", "A distortion would probably widen the gap.", "The search can miss a lower state, and doesn't try orders of the charges or orbitals that need a larger cell.", "The gap is from a k-mesh of 75 points, and changes by under 1% on one of 196."]}, "run_times": {"this_property": ["HSE06 single point (18 atoms, 75 k-points, spin-polarised): 51 s on 16 vCPUs (Intel Xeon).", "HSE06 search for a lower state of the electrons (18 atoms, 75 k-points, spin-polarised): 21 min on 16 vCPUs (Intel Xeon).", "HSE06 single point with a search for the band edges (18 atoms, 75 k-points, spin-polarised): 40 s on 16 vCPUs (Intel Xeon).", "HSE06 single point with a search for the band edges, on a denser k-mesh (18 atoms, 196 k-points, spin-polarised): 2.9 min on 16 vCPUs (Intel Xeon).", "Together these used 6.6 vCPU-hours."]}}